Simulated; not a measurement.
{"series": "A molecule breaks one of a surface atom's bonds (the etchant: H₂O; the proton's relay: none; the surface: Si(100)-(2×1), with one H on each dimer atom; the site: 1; the atom's end groups: F; the atom's bonds to the solid: 3; the kind of bond: one to the solid)", "what_changes": "the bond", "about": "These values are gathered from the members' own records, and the series may have further members that aren't given here. A pair of members is compared in the methods that have both. The methods disagree on it if two put it in opposite orders, each by more than any stated margin, and it's otherwise too close to tell if one is within that margin. Signs are counted likewise. A percentage is null where the mean size is within the margin. Agreement between methods doesn't show that they're right.", "quantities": [{"quantity": "the barrier from the lowest earlier minimum on the surface to the saddle, in eV", "methods_and_checks": ["Plane-wave PAW DFT on slabs in the DFT code, with no zero-point terms. A learned potential proposed the structures, r²SCAN+rVV10 converged them, and any other method is a single point on those. Where 17 saddles from the same search were set against experiments, mostly for small molecules on silicon and metals, r²SCAN+rVV10's energy from the gas was off by 0.38 eV on average (70% of their mean size), and too low in 16. Against seven measured activation energies of eliminations from silanes, halodisilanes and germanes in the gas, r²SCAN+rVV10 with zero-point terms was off by 0.18 eV on average (8%), and missed our mark on the changes between like reactions (0.28 eV off, or about 100% of their mean size). On those molecules ωB97M-V (7%) and CCSD(T) (5%) met our marks. The highest step of one atom's removal didn't predict the measured activation energies of eight whole etches of Si and SiO₂, and missed our mark. Three of those, all by halogens or their atoms, had a stage for which no path to a stable product was found, and the other five were off by 0.8 eV on average (about 80%). RPBE has no dispersion term, so can put a state that dispersion binds, as it does a large adsorbed molecule, far too high. The methods' agreement is therefore also counted without it. A value “on a cluster” is a hybrid's on the slab, corrected to the named method on a cluster that is cut from it, and so isn't independent of that hybrid's."], "members": [{"member": "to *Si (a back bond)", "note": "Its own record lists a doubt.", "r²SCAN+rVV10": 1.4, "CCSD(T) on a cluster": 1.66, "HSE06-D3(BJ)": 1.46, "rev-vdW-DF2": 1.37, "RPBE": 1.49, "ωB97M-V": 1.55}, {"member": "to *SiH (a dimer bond)", "note": "Its own record lists a doubt.", "r²SCAN+rVV10": 1.15, "CCSD(T) on a cluster": 1.34, "HSE06-D3(BJ)": 1.15, "rev-vdW-DF2": 1.11, "RPBE": 1.25, "ωB97M-V": 1.23}], "agreement": {"margin": 0.03, "all methods but CCSD(T) on a cluster and RPBE": {"on_each_member's_sign": {"agree": 2, "disagree": 0}, "on_each_pair's_order": {"agree": 1, "disagree": 0}}, "all methods": {"on_each_member's_sign": {"agree": 2, "disagree": 0}, "on_each_pair's_order": {"agree": 1, "disagree": 0}}, "HSE06-D3(BJ) against r²SCAN+rVV10": {"on_each_member's_sign": {"agree": 2, "disagree": 0}, "on_each_pair's_order": {"agree": 1, "disagree": 0}, "mean_difference": 0.03, "mean_absolute_difference_as_percent_of_the_mean_size": 2.4, "mean_absolute_difference_in_changes_between_members_as_percent_of_their_mean_size": 24.0}, "rev-vdW-DF2 against r²SCAN+rVV10": {"on_each_member's_sign": {"agree": 2, "disagree": 0}, "on_each_pair's_order": {"agree": 1, "disagree": 0}, "mean_difference": -0.035, "mean_absolute_difference_as_percent_of_the_mean_size": 2.7, "mean_absolute_difference_in_changes_between_members_as_percent_of_their_mean_size": 4.0}, "ωB97M-V against r²SCAN+rVV10": {"on_each_member's_sign": {"agree": 2, "disagree": 0}, "on_each_pair's_order": {"agree": 1, "disagree": 0}, "mean_difference": 0.115, "mean_absolute_difference_as_percent_of_the_mean_size": 9.0, "mean_absolute_difference_in_changes_between_members_as_percent_of_their_mean_size": 28.0}, "CCSD(T) on a cluster against r²SCAN+rVV10": {"on_each_member's_sign": {"agree": 2, "disagree": 0}, "on_each_pair's_order": {"agree": 1, "disagree": 0}, "mean_difference": 0.225, "mean_absolute_difference_as_percent_of_the_mean_size": 17.6, "mean_absolute_difference_in_changes_between_members_as_percent_of_their_mean_size": 28.0}, "RPBE against r²SCAN+rVV10": {"on_each_member's_sign": {"agree": 2, "disagree": 0}, "on_each_pair's_order": {"agree": 1, "disagree": 0}, "mean_difference": 0.095, "mean_absolute_difference_as_percent_of_the_mean_size": 7.5, "mean_absolute_difference_in_changes_between_members_as_percent_of_their_mean_size": 4.0}}}, {"quantity": "the largest rise on the whole way from the reactants to the products, any desorption included, in eV", "methods_and_checks": ["Plane-wave PAW DFT on slabs in the DFT code, with no zero-point terms. A learned potential proposed the structures, r²SCAN+rVV10 converged them, and any other method is a single point on those. Where 17 saddles from the same search were set against experiments, mostly for small molecules on silicon and metals, r²SCAN+rVV10's energy from the gas was off by 0.38 eV on average (70% of their mean size), and too low in 16. Against seven measured activation energies of eliminations from silanes, halodisilanes and germanes in the gas, r²SCAN+rVV10 with zero-point terms was off by 0.18 eV on average (8%), and missed our mark on the changes between like reactions (0.28 eV off, or about 100% of their mean size). On those molecules ωB97M-V (7%) and CCSD(T) (5%) met our marks. The highest step of one atom's removal didn't predict the measured activation energies of eight whole etches of Si and SiO₂, and missed our mark. Three of those, all by halogens or their atoms, had a stage for which no path to a stable product was found, and the other five were off by 0.8 eV on average (about 80%). RPBE has no dispersion term, so can put a state that dispersion binds, as it does a large adsorbed molecule, far too high. The methods' agreement is therefore also counted without it. A value “on a cluster” is a hybrid's on the slab, corrected to the named method on a cluster that is cut from it, and so isn't independent of that hybrid's."], "members": [{"member": "to *Si (a back bond)", "note": "Its own record lists a doubt.", "r²SCAN+rVV10": 1.4, "CCSD(T) on a cluster": 1.66, "HSE06-D3(BJ)": 1.46, "rev-vdW-DF2": 1.37, "RPBE": 1.54, "ωB97M-V": 1.55}, {"member": "to *SiH (a dimer bond)", "note": "Its own record lists a doubt.", "r²SCAN+rVV10": 1.15, "CCSD(T) on a cluster": 1.34, "HSE06-D3(BJ)": 1.15, "rev-vdW-DF2": 1.11, "RPBE": 1.3, "ωB97M-V": 1.23}], "agreement": {"margin": 0.03, "all methods but CCSD(T) on a cluster and RPBE": {"on_each_member's_sign": {"agree": 2, "disagree": 0}, "on_each_pair's_order": {"agree": 1, "disagree": 0}}, "all methods": {"on_each_member's_sign": {"agree": 2, "disagree": 0}, "on_each_pair's_order": {"agree": 1, "disagree": 0}}, "HSE06-D3(BJ) against r²SCAN+rVV10": {"on_each_member's_sign": {"agree": 2, "disagree": 0}, "on_each_pair's_order": {"agree": 1, "disagree": 0}, "mean_difference": 0.03, "mean_absolute_difference_as_percent_of_the_mean_size": 2.4, "mean_absolute_difference_in_changes_between_members_as_percent_of_their_mean_size": 24.0}, "rev-vdW-DF2 against r²SCAN+rVV10": {"on_each_member's_sign": {"agree": 2, "disagree": 0}, "on_each_pair's_order": {"agree": 1, "disagree": 0}, "mean_difference": -0.035, "mean_absolute_difference_as_percent_of_the_mean_size": 2.7, "mean_absolute_difference_in_changes_between_members_as_percent_of_their_mean_size": 4.0}, "ωB97M-V against r²SCAN+rVV10": {"on_each_member's_sign": {"agree": 2, "disagree": 0}, "on_each_pair's_order": {"agree": 1, "disagree": 0}, "mean_difference": 0.115, "mean_absolute_difference_as_percent_of_the_mean_size": 9.0, "mean_absolute_difference_in_changes_between_members_as_percent_of_their_mean_size": 28.0}, "CCSD(T) on a cluster against r²SCAN+rVV10": {"on_each_member's_sign": {"agree": 2, "disagree": 0}, "on_each_pair's_order": {"agree": 1, "disagree": 0}, "mean_difference": 0.225, "mean_absolute_difference_as_percent_of_the_mean_size": 17.6, "mean_absolute_difference_in_changes_between_members_as_percent_of_their_mean_size": 28.0}, "RPBE against r²SCAN+rVV10": {"on_each_member's_sign": {"agree": 2, "disagree": 0}, "on_each_pair's_order": {"agree": 1, "disagree": 0}, "mean_difference": 0.145, "mean_absolute_difference_as_percent_of_the_mean_size": 11.4, "mean_absolute_difference_in_changes_between_members_as_percent_of_their_mean_size": 4.0}}}, {"quantity": "the saddle's energy from the gas, in eV", "methods_and_checks": ["Plane-wave PAW DFT on slabs in the DFT code, with no zero-point terms. A learned potential proposed the structures, r²SCAN+rVV10 converged them, and any other method is a single point on those. Where 17 saddles from the same search were set against experiments, mostly for small molecules on silicon and metals, r²SCAN+rVV10's energy from the gas was off by 0.38 eV on average (70% of their mean size), and too low in 16. Against seven measured activation energies of eliminations from silanes, halodisilanes and germanes in the gas, r²SCAN+rVV10 with zero-point terms was off by 0.18 eV on average (8%), and missed our mark on the changes between like reactions (0.28 eV off, or about 100% of their mean size). On those molecules ωB97M-V (7%) and CCSD(T) (5%) met our marks. The highest step of one atom's removal didn't predict the measured activation energies of eight whole etches of Si and SiO₂, and missed our mark. Three of those, all by halogens or their atoms, had a stage for which no path to a stable product was found, and the other five were off by 0.8 eV on average (about 80%). RPBE has no dispersion term, so can put a state that dispersion binds, as it does a large adsorbed molecule, far too high. The methods' agreement is therefore also counted without it. A value “on a cluster” is a hybrid's on the slab, corrected to the named method on a cluster that is cut from it, and so isn't independent of that hybrid's."], "members": [{"member": "to *Si (a back bond)", "note": "Its own record lists a doubt.", "r²SCAN+rVV10": 1.05, "CCSD(T) on a cluster": 1.31, "HSE06-D3(BJ)": 1.16, "rev-vdW-DF2": 1.07, "RPBE": 1.54, "ωB97M-V": 1.18}, {"member": "to *SiH (a dimer bond)", "note": "Its own record lists a doubt.", "r²SCAN+rVV10": 0.8, "CCSD(T) on a cluster": 0.98, "HSE06-D3(BJ)": 0.85, "rev-vdW-DF2": 0.81, "RPBE": 1.3, "ωB97M-V": 0.86}], "agreement": {"margin": 0.03, "all methods but CCSD(T) on a cluster and RPBE": {"on_each_member's_sign": {"agree": 2, "disagree": 0}, "on_each_pair's_order": {"agree": 1, "disagree": 0}}, "all methods": {"on_each_member's_sign": {"agree": 2, "disagree": 0}, "on_each_pair's_order": {"agree": 1, "disagree": 0}}, "HSE06-D3(BJ) against r²SCAN+rVV10": {"on_each_member's_sign": {"agree": 2, "disagree": 0}, "on_each_pair's_order": {"agree": 1, "disagree": 0}, "mean_difference": 0.08, "mean_absolute_difference_as_percent_of_the_mean_size": 8.6, "mean_absolute_difference_in_changes_between_members_as_percent_of_their_mean_size": 24.0}, "rev-vdW-DF2 against r²SCAN+rVV10": {"on_each_member's_sign": {"agree": 2, "disagree": 0}, "on_each_pair's_order": {"agree": 1, "disagree": 0}, "mean_difference": 0.015, "mean_absolute_difference_as_percent_of_the_mean_size": 1.6, "mean_absolute_difference_in_changes_between_members_as_percent_of_their_mean_size": 4.0}, "ωB97M-V against r²SCAN+rVV10": {"on_each_member's_sign": {"agree": 2, "disagree": 0}, "on_each_pair's_order": {"agree": 1, "disagree": 0}, "mean_difference": 0.095, "mean_absolute_difference_as_percent_of_the_mean_size": 10.3, "mean_absolute_difference_in_changes_between_members_as_percent_of_their_mean_size": 28.0}, "CCSD(T) on a cluster against r²SCAN+rVV10": {"on_each_member's_sign": {"agree": 2, "disagree": 0}, "on_each_pair's_order": {"agree": 1, "disagree": 0}, "mean_difference": 0.22, "mean_absolute_difference_as_percent_of_the_mean_size": 23.8, "mean_absolute_difference_in_changes_between_members_as_percent_of_their_mean_size": 32.0}, "RPBE against r²SCAN+rVV10": {"on_each_member's_sign": {"agree": 2, "disagree": 0}, "on_each_pair's_order": {"agree": 1, "disagree": 0}, "mean_difference": 0.495, "mean_absolute_difference_as_percent_of_the_mean_size": 53.5, "mean_absolute_difference_in_changes_between_members_as_percent_of_their_mean_size": 4.0}}}, {"quantity": "the adsorption energy, in eV", "methods_and_checks": ["Plane-wave PAW DFT on slabs in the DFT code, with no zero-point terms. A learned potential proposed the structures, r²SCAN+rVV10 converged them, and any other method is a single point on those. Where 17 saddles from the same search were set against experiments, mostly for small molecules on silicon and metals, r²SCAN+rVV10's energy from the gas was off by 0.38 eV on average (70% of their mean size), and too low in 16. Against seven measured activation energies of eliminations from silanes, halodisilanes and germanes in the gas, r²SCAN+rVV10 with zero-point terms was off by 0.18 eV on average (8%), and missed our mark on the changes between like reactions (0.28 eV off, or about 100% of their mean size). On those molecules ωB97M-V (7%) and CCSD(T) (5%) met our marks. The highest step of one atom's removal didn't predict the measured activation energies of eight whole etches of Si and SiO₂, and missed our mark. Three of those, all by halogens or their atoms, had a stage for which no path to a stable product was found, and the other five were off by 0.8 eV on average (about 80%). RPBE has no dispersion term, so can put a state that dispersion binds, as it does a large adsorbed molecule, far too high. The methods' agreement is therefore also counted without it. A value “on a cluster” is a hybrid's on the slab, corrected to the named method on a cluster that is cut from it, and so isn't independent of that hybrid's."], "members": [{"member": "to *Si (a back bond)", "note": "Its own record lists a doubt.", "r²SCAN+rVV10": -0.35, "CCSD(T) on a cluster": -0.34, "HSE06-D3(BJ)": -0.31, "rev-vdW-DF2": -0.3, "RPBE": 0.06, "ωB97M-V": -0.37}, {"member": "to *SiH (a dimer bond)", "note": "Its own record lists a doubt.", "r²SCAN+rVV10": -0.35, "CCSD(T) on a cluster": -0.35, "HSE06-D3(BJ)": -0.31, "rev-vdW-DF2": -0.3, "RPBE": 0.06, "ωB97M-V": -0.37}], "agreement": {"margin": 0.03, "all methods but CCSD(T) on a cluster and RPBE": {"on_each_member's_sign": {"agree": 2, "disagree": 0}, "on_each_pair's_order": {"agree": 0, "disagree": 0, "too_close_to_tell": 1}}, "all methods": {"on_each_member's_sign": {"agree": 0, "disagree": 2}, "on_each_pair's_order": {"agree": 0, "disagree": 0, "too_close_to_tell": 1}}, "HSE06-D3(BJ) against r²SCAN+rVV10": {"on_each_member's_sign": {"agree": 2, "disagree": 0}, "on_each_pair's_order": {"agree": 0, "disagree": 0, "too_close_to_tell": 1}, "mean_difference": 0.04, "mean_absolute_difference_as_percent_of_the_mean_size": 11.4, "mean_absolute_difference_in_changes_between_members_as_percent_of_their_mean_size": null}, "rev-vdW-DF2 against r²SCAN+rVV10": {"on_each_member's_sign": {"agree": 2, "disagree": 0}, "on_each_pair's_order": {"agree": 0, "disagree": 0, "too_close_to_tell": 1}, "mean_difference": 0.05, "mean_absolute_difference_as_percent_of_the_mean_size": 14.3, "mean_absolute_difference_in_changes_between_members_as_percent_of_their_mean_size": null}, "ωB97M-V against r²SCAN+rVV10": {"on_each_member's_sign": {"agree": 2, "disagree": 0}, "on_each_pair's_order": {"agree": 0, "disagree": 0, "too_close_to_tell": 1}, "mean_difference": -0.02, "mean_absolute_difference_as_percent_of_the_mean_size": 5.7, "mean_absolute_difference_in_changes_between_members_as_percent_of_their_mean_size": null}, "CCSD(T) on a cluster against r²SCAN+rVV10": {"on_each_member's_sign": {"agree": 2, "disagree": 0}, "on_each_pair's_order": {"agree": 0, "disagree": 0, "too_close_to_tell": 1}, "mean_difference": 0.005, "mean_absolute_difference_as_percent_of_the_mean_size": 1.4, "mean_absolute_difference_in_changes_between_members_as_percent_of_their_mean_size": null}, "RPBE against r²SCAN+rVV10": {"on_each_member's_sign": {"agree": 0, "disagree": 2}, "on_each_pair's_order": {"agree": 0, "disagree": 0, "too_close_to_tell": 1}, "mean_difference": 0.41, "mean_absolute_difference_as_percent_of_the_mean_size": 117.1, "mean_absolute_difference_in_changes_between_members_as_percent_of_their_mean_size": null}}}, {"quantity": "the reaction energy, in eV", "methods_and_checks": ["Plane-wave PAW DFT on slabs in the DFT code, with no zero-point terms. A learned potential proposed the structures, r²SCAN+rVV10 converged them, and any other method is a single point on those. Where 17 saddles from the same search were set against experiments, mostly for small molecules on silicon and metals, r²SCAN+rVV10's energy from the gas was off by 0.38 eV on average (70% of their mean size), and too low in 16. Against seven measured activation energies of eliminations from silanes, halodisilanes and germanes in the gas, r²SCAN+rVV10 with zero-point terms was off by 0.18 eV on average (8%), and missed our mark on the changes between like reactions (0.28 eV off, or about 100% of their mean size). On those molecules ωB97M-V (7%) and CCSD(T) (5%) met our marks. The highest step of one atom's removal didn't predict the measured activation energies of eight whole etches of Si and SiO₂, and missed our mark. Three of those, all by halogens or their atoms, had a stage for which no path to a stable product was found, and the other five were off by 0.8 eV on average (about 80%). RPBE has no dispersion term, so can put a state that dispersion binds, as it does a large adsorbed molecule, far too high. The methods' agreement is therefore also counted without it. A value “on a cluster” is a hybrid's on the slab, corrected to the named method on a cluster that is cut from it, and so isn't independent of that hybrid's."], "members": [{"member": "to *Si (a back bond)", "note": "Its own record lists a doubt.", "r²SCAN+rVV10": -0.44, "CCSD(T) on a cluster": -0.38, "HSE06-D3(BJ)": -0.26, "rev-vdW-DF2": -0.34, "RPBE": 0.13, "ωB97M-V": -0.48}, {"member": "to *SiH (a dimer bond)", "note": "Its own record lists a doubt.", "r²SCAN+rVV10": -1.15, "CCSD(T) on a cluster": -1.17, "HSE06-D3(BJ)": -0.99, "rev-vdW-DF2": -1.01, "RPBE": -0.46, "ωB97M-V": -1.23}], "agreement": {"margin": 0.03, "all methods but CCSD(T) on a cluster and RPBE": {"on_each_member's_sign": {"agree": 2, "disagree": 0}, "on_each_pair's_order": {"agree": 1, "disagree": 0}}, "all methods": {"on_each_member's_sign": {"agree": 1, "disagree": 1}, "on_each_pair's_order": {"agree": 1, "disagree": 0}}, "HSE06-D3(BJ) against r²SCAN+rVV10": {"on_each_member's_sign": {"agree": 2, "disagree": 0}, "on_each_pair's_order": {"agree": 1, "disagree": 0}, "mean_difference": 0.17, "mean_absolute_difference_as_percent_of_the_mean_size": 21.4, "mean_absolute_difference_in_changes_between_members_as_percent_of_their_mean_size": 2.8}, "rev-vdW-DF2 against r²SCAN+rVV10": {"on_each_member's_sign": {"agree": 2, "disagree": 0}, "on_each_pair's_order": {"agree": 1, "disagree": 0}, "mean_difference": 0.12, "mean_absolute_difference_as_percent_of_the_mean_size": 15.1, "mean_absolute_difference_in_changes_between_members_as_percent_of_their_mean_size": 5.6}, "ωB97M-V against r²SCAN+rVV10": {"on_each_member's_sign": {"agree": 2, "disagree": 0}, "on_each_pair's_order": {"agree": 1, "disagree": 0}, "mean_difference": -0.06, "mean_absolute_difference_as_percent_of_the_mean_size": 7.5, "mean_absolute_difference_in_changes_between_members_as_percent_of_their_mean_size": 5.6}, "CCSD(T) on a cluster against r²SCAN+rVV10": {"on_each_member's_sign": {"agree": 2, "disagree": 0}, "on_each_pair's_order": {"agree": 1, "disagree": 0}, "mean_difference": 0.02, "mean_absolute_difference_as_percent_of_the_mean_size": 5.0, "mean_absolute_difference_in_changes_between_members_as_percent_of_their_mean_size": 11.3}, "RPBE against r²SCAN+rVV10": {"on_each_member's_sign": {"agree": 1, "disagree": 1}, "on_each_pair's_order": {"agree": 1, "disagree": 0}, "mean_difference": 0.63, "mean_absolute_difference_as_percent_of_the_mean_size": 79.2, "mean_absolute_difference_in_changes_between_members_as_percent_of_their_mean_size": 16.9}}}]}